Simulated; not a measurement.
{"formula": "C5H5NICl", "space_group": "P-1", "property": "refractive index and optical absorption", "method": {"name": "r²SCAN+rVV10 by independent particles, moved to HSE06's gap, without excitons, local fields, phonons or spin–orbit coupling", "program": "dft", "known_error": "In our tests on three crystals of molecules or rare-gas atoms the refractive index was 6 to 9% too high, partly because their relaxed cells are denser than the measured ones."}, "notes": ["Local fields, which are strong in a molecule or a molecular ion, would lower the index most along its bonds, and can halve the birefringence. If p, d or f levels of I form a band edge, spin–orbit coupling mixes them, which can brighten a weak or forbidden transition, though not one that parity forbids, and can shrink the spread between polarisations.", "The onsets rest on HSE06's gap, which is too narrow in such crystals, and leave out excitons, which lower a real edge and so take back much of that error, or reverse it. In our two tests, that gap lay 0.3 and 0.4 eV above the measured edge of absorption.", "Coordinates of k are in the reciprocal axes of the conventional cell.", "The remaining notes are on the crystal's structure and ground state.", "With spin–orbit coupling a gap in r²SCAN+rVV10 is usually too narrow, so it needn't be nearer the real one than the gap without."], "caution": "Some of these results are doubtful; see the notes after them.", "values": {"refractive_index_at_long_wavelengths": 1.89, "electronic_permittivity": 3.57, "refractive_index_at_589_nm": 1.99, "refractive_index_at_589_nm_by_polarisation": {"at 49° from a": 1.73, "at 47° from b": 2.03, "at 44° from b": 2.19}, "birefringence_at_long_wavelengths": 0.376, "birefringence_at_589_nm": 0.456, "abbe_number": null, "onset_of_direct_absorption_at_1_per_μm_eV": 2.54, "onset_above_band_gap_eV": 0.08, "onset_of_direct_absorption_at_10_per_μm_eV": 3.97, "direct_absorption_at_589_nm_per_μm": 0, "efficiency_of_an_ideal_solar_cell_0.5_μm_thick_by_direct_absorption_percent": 11.4}, "structure": {"cell": {"a": 4.967, "b": 8.098, "c": 9.092, "alpha": 82.97, "beta": 75.41, "gamma": 88.39}, "sites": [["C", "2i", 0.0141, 0.1457, 0.2145], ["C", "2i", 0.0115, 0.4676, 0.285], ["C", "2i", 0.1371, 0.5708, 0.8169], ["C", "2i", 0.1315, 0.7327, 0.8539], ["C", "2i", 0.157, 0.3439, 0.3497], ["H", "2i", 0.0269, 0.0169, 0.1932], ["H", "2i", 0.0161, 0.5935, 0.3127], ["H", "2i", 0.2558, 0.475, 0.8666], ["H", "2i", 0.2619, 0.0944, 0.3596], ["H", "2i", 0.2791, 0.3617, 0.43], ["N", "2i", 0.1512, 0.1889, 0.3132], ["I", "2i", 0.4833, 0.8126, 0.3435], ["Cl", "2i", 0.2948, 0.7817, 0.9891]], "relaxed_in": "r²SCAN+rVV10", "starting_structure": "a measured one from the Crystallography Open Database"}, "ground_state": {"method": "r²SCAN+rVV10", "program": "dft", "energy_above_hull_meV_per_atom": 252, "magnetic_order": "none"}, "notes_on_the_results": {"notes": ["Every transition is moved up by 0.70 eV, which makes the least direct gap 2.47 eV, as in HSE06. That is also its band gap, to within 0.02 eV.", "The transition across r²SCAN+rVV10's least direct gap, at a point near k = (0, 0.36, 0.15), is weak: its Kane energy 2|p|²/m is 0.01 eV, as a mean over polarisations. The first transition at that point whose mean Kane energy is 1 eV or more lies 2.18 eV higher.", "Some polarisation reaches 1 per μm at 2.52 eV, and at 2.80 eV all of them do, a spread of 0.28 eV. The first polarisation lies at 16° from b and the last at 37° from a, 82° apart.", "Up to 9 eV, the mean ε₂, smoothed by 0.1 eV, has 7 peaks, of which the lowest in energy and the most prominent are 0.96 at 3.3 eV, 2.0 at 4.7 eV, 4.2 at 5.6 eV and 3.5 at 7.8 eV.", "The mean index rises by 0.1845 from 656 to 486 nm, for an Abbe number of 5.4, which doesn't count, since the crystal absorbs at or near those wavelengths.", "Sunlight (AM1.5G) offers 6.7 mA/cm² above the band gap of 2.46 eV, of which a film 500 nm thick on a mirror, with no reflection at its front, absorbs 5.8. With only the radiative loss of a perfect absorber with that gap, a film's efficiency would be 11.4%.", "Spin–orbit coupling, which is left out, narrows the least direct gap by 0.22 eV, and may move the onsets by as much.", "The remaining notes are on the crystal's structure and ground state.", "Its volume ends 6% smaller than in the measured structure from which it began. The calculation leaves out thermal and zero-point expansion.", "Another structure of this formula, in space group P-1 too, made of separate C₅H₅NCl and I groups whose atoms are bonded differently, lies 8 meV per atom below the crystal.", "In our tests on crystals of molecules, so narrow a gap in r²SCAN+rVV10 was typically 25 to 40% narrower than HSE06's, which may itself be too narrow."]}, "run_times": {"this_property": ["HSE06 single point with band energies (26 atoms, 36 k-points, bands at 6 k-points): 22 s on 16 vCPUs (AMD EPYC).", "r²SCAN+rVV10 single point with independent-particle optics (26 atoms, 54 k-points, 131 bands, k·p interpolation between the k-points): 55 s on 16 vCPUs (Intel Xeon).", "r²SCAN+rVV10 single point with independent-particle optics (26 atoms, 54 k-points, 1 k-point for the optics, 37 empty bands): 21 s on 16 vCPUs (Intel Xeon).", "Together these used 26 vCPU-minutes."]}}